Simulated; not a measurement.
{"formula": "Na3Ga(HPO4)(PO4)(OH)", "space_group": "C2/m", "property": "orbital make-up of the electronic states", "method": {"name": "r²SCAN, with Löwdin's projections of the states", "program": "our DFT code", "known_error": "In our tests on 61 crystals, our DFT code and VASP agreed within 0.05 eV on a centre and 1 point on a share nine times in ten, but another choice of orbitals often changes a share by 10 to 60% of itself, and typically moves a centre by 0.1 eV, or by 0.3 for an early metal's d and 0.7 for a metal's p."}, "notes": ["Our DFT code projects the states on free atoms' orbitals, made orthogonal by Löwdin's method, and our own script averages over energy, so counts and shares are approximate.", "A shell's centre is the mean energy of the middle 80% of its filled states, over all its element's atoms, and its marks are the means around their 10% and 90% points. Its count includes its share of the bonds, so a formally empty shell has one too.", "What a shell has below the lowest energy that is counted, as in the 2s bands of N, O and F, is left out, so its count can be short.", "Energies are from the valence-band top, and states are counted down to −12 eV, or −17 for Ga 4s. A shell may have gaps between its marks, so its centre is a mean and needn't be a level. Weight in a distant band can pull a mark far out, and the centre too.", "The shares of the highest filled and the lowest empty state are means over any states that are degenerate with them. Those within 0.3 eV can differ, since a flatter band nearby can outweigh that state.", "The remaining notes are on the crystal's structure and ground state.", "The gap in r²SCAN is typically 20 to 30% too narrow, by our tests."], "caution": "Some of these results are doubtful; see the notes after them.", "structure": {"cell": {"a": 15.384, "b": 7.151, "c": 7.031, "beta": 96.48}, "sites": [["Na", "4e", 0.25, 0.25, 0], ["Na", "4h", 0, 0.2358, 0.5], ["Na", "4i", 0.3873, 0, 0.789], ["Ga", "4f", 0.25, 0.25, 0.5], ["H", "4i", 0.0588, 0, 0.893], ["H", "4i", 0.189, 0, 0.6827], ["P", "4i", 0.1188, 0, 0.2015], ["P", "4i", 0.3799, 0, 0.2743], ["O", "4i", 0.0269, 0, 0.2605], ["O", "4i", 0.117, 0, 0.974], ["O", "4i", 0.2411, 0, 0.6179], ["O", "4i", 0.3332, 0, 0.072], ["O", "4i", 0.4786, 0, 0.2829], ["O", "8j", 0.147, 0.3227, 0.6148], ["O", "8j", 0.17, 0.178, 0.2648]], "relaxed_in": "r²SCAN", "starting_structure": "a calculated one from the Materials Project"}, "values": {"filled_shells": {"Ga 4s": {"electrons_per_atom": 0.5, "centre_eV": -7.23, "lower_mark_eV": -8.8, "upper_mark_eV": -3.7}, "Ga 4p": {"electrons_per_atom": 0.8, "centre_eV": -5.16, "lower_mark_eV": -7.5, "upper_mark_eV": -2.5}, "H 1s": {"electrons_per_atom": 0.3, "centre_eV": -7.14, "lower_mark_eV": -9.6, "upper_mark_eV": -4.3}, "P 3p": {"electrons_per_atom": 1.1, "centre_eV": -4.99, "lower_mark_eV": -7.3, "upper_mark_eV": -2.7}, "O 2p": {"electrons_per_atom": 5.1, "centre_eV": -2.9, "lower_mark_eV": -6.6, "upper_mark_eV": -0.6}}, "shares_within_0.3_eV_of_the_valence_band_top_percent": {"O 2p": 98, "the rest": 2}, "shares_within_0.3_eV_of_the_conduction_band_bottom_percent": {"Ga 4s": 12, "H 1s": 7, "O 2p": 4, "P 3p": 1, "the rest": 77}, "shares_of_the_highest_filled_state_percent": {"O 2p": 98, "the rest": 1}, "shares_of_the_lowest_empty_state_percent": {"Ga 4s": 11, "H 1s": 6, "O 2p": 2, "the rest": 80}}, "ground_state": {"method": "r²SCAN", "program": "our DFT code", "energy_above_hull_meV_per_atom": 0, "magnetic_order": "none"}, "notes_on_the_results": {"notes": ["The rest of the states lies in shells that aren't named, such as most elements' outer s, or in no orbital, as between the atoms. At the conduction-band bottom it is so large that the named shells are a poor description. Most metals' empty p shells aren't projected on, so their neighbours' counts and shares take in part of that weight."]}, "run_times": {"this_property": ["Our DFT code, r²SCAN single point with density of states (34 atoms, 4×4×4 k-mesh, 648-point k-mesh for the density of states): 58 s on 16 vCPUs (AMD EPYC)."]}}